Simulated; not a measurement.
{"fragment": "HCO", "formula": "CHO", "covered_by": "Si*, 16 in the cell, or 13.7 a nm²", "face": "CoSi(100)", "about": "Part of a network of reactions for the thermal atomic layer deposition of CoSi on itself. The slab was cut from the crystal at rev-vdW-DF2's lattice (a = 4.419 Å), and is 7.5 Å thick, with its lowest 50% of atoms held and Co and Si outermost. In rev-vdW-DF2 it had the lowest surface energy, by only 1 to 3%, of 29 endings of 6 low-index faces that aren't polar, each in its smallest cell, at chemical potentials midway between those of the film's equilibria with its two neighbouring solids. In rev-vdW-DF2's tests of this slab with Cl, CO and an adatom, a finer k-mesh than the energies' moved an energy of adsorption by up to 0.008 eV (0.5%), a wider cell (where the site was the same) by 0.005 eV (0.3%), and more held layers by 0.01 eV (0.7%), where the percentages are of those energies' mean size. The clean slab has no moment in rev-vdW-DF2, but r²SCAN+rVV10 has a magnetic state that is 20 meV an atom lower, which isn't used.", "method": "Plane-wave PAW DFT in our DFT code. rev-vdW-DF2 made the structures and vibrations, from starts that learned potentials proposed, and r²SCAN+rVV10, optB88-vdW and RPBE are single points on those structures. optB88-vdW is close kin to rev-vdW-DF2, so their agreement shows little. RPBE has no dispersion, so it binds large fragments too weakly, to the slab and to each other. A star marks what is adsorbed. Energies are electronic, with no zero-point energy unless they say so. PET-MAD ran with D3 dispersion. The slab is Co48Si48, with its lowest 48 atoms held, in a cell of 1.17 nm² by 25 Å, with a dipole correction. Its k-mesh is 2×2 shifted for structures and 3×3 for energies, which are extrapolated from a Gaussian smearing of 0.2 eV. Each energy had a search for lower electronic states. rev-vdW-DF2's also tested for a magnet, and the other methods have spin only where it found one. In a bond or a structure the slab's atoms are marked (s) and the layer's (l), and z is from the slab's highest atom under the layer alone. Atoms count as bonded within 1.22 times the sum of their covalent radii plus 0.1 Å, and hollows of different stacking aren't told apart. Wavenumbers are with the slab held still, so by the reduced mass the stretch of a bond to one of its atoms is too low, by up to about half where that atom is much the lighter. The layer is held still too, so the stretch of a heavy atom's bond to one of its light atoms can be several times too low. The layer serves as the surface. Its atoms stay near their places in the lowest arrangement found in which all touch the slab, and none of the slab's moves by over about 1.8 Å. Each energy is taken against that layer alone. Whatever the equation names is added to the whole layer. Whether such a layer would form, or last at a process's temperature, isn't tested here.", "the_layer_alone_in_rev-vdW-DF2": {"copies_by_their_bonds": {"Si to 1 Co and 1 Si": 6, "Si to 2 Co and 1 Si": 3, "Si to 1 Co": 2, "Si to 2 Co and 2 Si": 2, "Si to 1 Si": 2, "Si to 2 Co and 3 Si": 1}, "contacts_of_bonding_length_between_copies": {"Si–Si": 22}}, "known_errors": ["Against 9 binding energies of H, O and small molecules on Ru, Rh and Ir, derived from measurements, the mean absolute error was 0.33 eV (29% of the mean size) in rev-vdW-DF2, 0.49 (43%) in r²SCAN+rVV10, 0.33 (29%) in optB88-vdW and 0.29 (25%) in RPBE. In rev-vdW-DF2, all of them were too strong. RPBE's error is mostly that of NH₃ and two alkanes, which it binds too weakly or not at all. In rev-vdW-DF2, 7 differences between them of over 0.2 eV (0.61 on average) were 25% off, and 100% had the right sign. So rev-vdW-DF2 missed our pass mark (0.2 eV and 25%, with differences under 50% off and 85% right in sign). Trends between faces are barely tested. No measured case had a halogen, a precursor or a large ligand, or was on Mo or a compound.", "That check is of clean faces. Among spectators only two values were checked, water's binding among O on Ru and CO's barrier to burning among O on Rh (with 0.44 of a layer, against the measured 0.5), and the mean absolute error was 0.18 eV (20% of the mean size) in rev-vdW-DF2, 0.33 (37%) in r²SCAN+rVV10, 0.18 (21%) in optB88-vdW and 0.27 (30%) in RPBE. These are too few for a pass.", "A lower arrangement may exist. A fragment that is no step's reactant has seldom had such a start.", "Of 161 random states and tops on covered faces, a search twice as long from another seed found one lower by over 0.1 eV for 29 (18%), by 1.12 eV at most, and only a higher one for 25. It found one for 1 of the 2 that had none.", "In 14 random cases with no spin in the narrower cells, VASP's r²SCAN+rVV10 gave the saddles' heights over their two ends within 0.008 eV of this program's on average (1.0% of their mean size), and 0.04 eV at worst."], "search": "The learned potential PET-MAD relaxed 40 starts, and then 16 changes to the lowest. Another learned potential relaxed the lowest again, with more starts. DFT relaxed 5 of the proposed structures.", "reaction": "CH4(g) + H2O(g) → HCO* + 2.5 H2(g)", "its_energy_eV": {"covered": {"rev-vdW-DF2": 0.61, "r²SCAN+rVV10": 0.79, "optB88-vdW": 0.68, "RPBE": 1.28, "range": "0.67 eV, 80% of their mean size (0.18 eV without RPBE)", "signs": "agree"}}, "in_rev-vdW-DF2": {"bonded": "C to 2 Si; O to 1 Si", "bonds_to_the_slab_Å": {"C1–Si(l)": [1.97, 1.98], "O3–Si(l)": [1.7]}, "own_bonds_Å": {"C1–H2": 1.1, "C1–O3": 1.42}, "bader_charge_e": -1.9, "bader_charges_e": {"C1": -0.64, "H2": 0.04, "O3": -1.3}, "work_function_eV": {"the_layer_alone": 4.54, "with_it": 4.55}, "structure_Å": "C1 0.00 0.00 2.66; H2 0.67 0.16 3.52; O3 -1.33 0.22 3.10; Si(l) 0.34 -1.75 1.80; Si(l) 0.40 1.24 1.18; Si(l) -2.48 0.40 1.85"}, "notes": ["So that value says nothing of the layer's effect, and isn't given."], "doubts": ["Some of these results are doubtful; see the notes after them."], "notes_on_the_results": {"doubts": ["HCO* moves distant atoms of the slab or the layer by up to 0.76 Å, so its energy may include a change of the face itself."]}, "run_times": ["a search for a fragment's layers with the learned potential PET-MAD (120 atoms): 4,148 s on 16 vCPUs (AMD EPYC).", "anneals by molecular dynamics, and relaxations with a learned potential, and not DFT (112 atoms): 157 s on one shared H100.", "relaxations with a learned potential, and not DFT, 2 runs (112 to 115 atoms): 2 to 17 s each on one shared H100.", "rev-vdW-DF2 relaxation of a slab in our DFT code, 10 runs (112 to 115 atoms): 80 to 460 s each on 16 vCPUs (AMD EPYC, Intel Xeon).", "rev-vdW-DF2 single point on a slab in our DFT code, with a search for lower electronic states, 4 runs (112 to 115 atoms): 29 to 2,655 s each on 16 vCPUs (AMD EPYC, Intel Xeon).", "a search for a fragment's poses with the learned potential PET-MAD (115 atoms): 399 s on 16 vCPUs (AMD EPYC).", "r²SCAN+rVV10 single point on a slab in our DFT code, with a search for lower electronic states, 2 runs (112 to 115 atoms): 324 to 573 s each on 16 vCPUs (Intel Xeon).", "optB88-vdW single point on a slab in our DFT code, with a search for lower electronic states, 2 runs (112 to 115 atoms): 98 to 139 s each on 16 vCPUs (Intel Xeon).", "RPBE single point on a slab in our DFT code, with a search for lower electronic states, 2 runs (112 to 115 atoms): 44 to 55 s each on 16 vCPUs (AMD EPYC, Intel Xeon).", "rev-vdW-DF2 force constants of an adsorbate by finite differences in our DFT code (115 atoms): 1,527 s on 16 vCPUs (Intel Xeon)."]}